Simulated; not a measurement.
{"formula": "Al", "space_group": "P6_3/mmc", "property": "phonon-limited electrical resistivity", "method": {"name": "Harmonic phonons and their coupling to the electrons by linear response in r²SCAN, without spin–orbit coupling, and then the Boltzmann equation, whose result our own script scales to the converged plasma energy", "program": "dft", "known_error": "In our tests it gave 0.8 to 1.4 times the measured resistivities of 15 elements, and over twice that of Cd."}, "notes": ["The mesh of phonons stands for a supercell 14 Å wide. The electrons' smearing of 0.4 eV, with which the phonons were calculated, can hide a weak charge-density wave. For the sums over the Fermi surface, the phonons and their coupling were interpolated onto a much denser mesh.", "The resistivity that is given without an axis is the inverse of the conductivity's mean over directions, the mean free path is a mean too, and the plasma energy a root mean square.", "In our tests on 20 superconductors, λ in r²SCAN was typically 1.5 times the value inferred from experiment."], "caution": "Some of these results are doubtful; see the notes after them.", "structure": {"cell": {"a": 2.818, "c": 4.658}, "sites": [["Al", "2c", "1/3", "2/3", 0.25]], "relaxed_in": "r²SCAN", "starting_structure": "a calculated one from the Materials Cloud three-dimensional crystals database, as copied in the data set Massive Atomic Diversity"}, "values": {"resistivity_300K_microohm_cm": 2.4, "resistivity_by_axis_300K_microohm_cm": {"a": 2.6, "c": 2.2}, "resistivity_rise_300K_percent_per_K": 0.39, "resistivity_77K_microohm_cm": 0.26, "resistivity_of_8nm_wire_along_best_of_three_axes_300K_microohm_cm": 6.5, "current_weighted_mean_free_path_300K_nm": 22, "drude_lifetime_300K_fs": 12, "electronic_thermal_conductivity_by_wiedemann_franz_300K_W_per_m_K": 300, "plasma_energy_eV": 12.7, "plasma_energy_by_axis_eV": {"a": 12, "c": 13}, "root_mean_square_fermi_speed_1e6_m_per_s": 1.61, "states_of_both_spins_at_fermi_level_per_eV_per_atom": 0.39, "electron_phonon_coupling_lambda": 0.44, "transport_electron_phonon_coupling": 0.36, "phonon_energy_below_which_half_of_the_transport_coupling_lies_meV": 25, "phonon_energy_below_which_half_of_the_resistivity_at_77K_lies_meV": 19}, "measured": ["Measured on Al (Fm-3m): electron–phonon coupling constant 0.38 (by McMillan's formula, inverted McMillan formula from Tc and the Debye temperature).", "Measured on Al (Fm-3m): electron–phonon coupling constant 0.4.", "Measured on Al (Fm-3m): plasma energy 12.3 eV (Drude fit to optical data).", "Measured on Al (fcc, Fm-3m): plasma energy 14.75 eV (optical).", "Measured on Al (Fm-3m): plasma energy 14.98 eV.", "Measured on Al (Fm-3m): plasma energy 15.2 eV (from fit of measured dielectric function to free-electron model, optical).", "Measured on Al (Fm-3m): plasma energy 14.76 eV (Drude fit to measurements, epsilon infinity taken as 1).", "Measured on Al (Fm-3m): plasma energy 14.76 eV (Drude parameter).", "Measured on Al (Fm-3m): plasma energy 12.5 eV (298 K, intraband Drude strength, optical).", "Measured on Al (Fm-3m): resistivity 2.655 μΩ cm (293 K, 99.99+% pure).", "Measured on Al (Fm-3m): resistivity 2.65 μΩ cm (293 K).", "Measured on Al (fcc, Fm-3m): resistivity 2.67 μΩ cm.", "Measured on Al (Fm-3m): resistivity 2.8 μΩ cm (bulk value).", "Measured on Al (Fm-3m): resistivity 2.82 μΩ cm (300 K).", "Measured on Al (phase not stated): resistivity 2.65 μΩ cm (99.99 percent purity)."], "ground_state": {"method": "r²SCAN", "program": "dft", "energy_above_hull_meV_per_atom": 39, "magnetic_order": "none"}, "notes_on_the_results": {"notes": ["In μΩ cm, the resistivity is 1207 times the transport coupling, λ_tr, over the square of the plasma energy in eV, times 0.92 for how fully 300 K excites the phonons, and times 0.99 for the rest: the current favours the states that scatter least, and the bands change within kT of the Fermi level. The rise with temperature and the value at 77 K are by Ziman's formula, which at 77 K lay 10 to 80% above the full Boltzmann equation in our tests.", "The wire is a square one along c, the best of three directions at right angles, whose walls scatter every electron diffusely. Wires in other directions may differ: in our two tests on cubic metals, they gave up to 7% more in NiAl, and about twice as much in ReO₃.", "The mean free path isn't scaled to the converged plasma energy, and its convergence with the mesh for the Fermi surface wasn't checked. With an eighth of the points on the mesh for the Fermi surface, the resistivity comes out within 1%, and the wire's differs by 1%. The full mesh's density of states is within 3% of the converged one. The phonons' own mesh wasn't refined. The phonons were calculated directly at none of the wavevectors that would double the primitive cell, so an instability there could be missed.", "The remaining notes are on the crystal's structure and ground state.", "Another structure of this formula, a measured one (COD 9012002) in space group Fm-3m, lies 38 meV per atom below the crystal."]}, "run_times": {"this_property": ["r²SCAN single point (2 atoms, 320 k-points): 5 s on 4 vCPUs (Intel Xeon).", "r²SCAN relaxation, 2 runs (2 atoms, 4 steps): 12 s (3,564 k-points) and 17 s (7,406 k-points) on 4 vCPUs (Intel Xeon).", "r²SCAN DFPT electron–phonon coupling with its ground state, Boltzmann resistivity and Eliashberg equations (2 atoms, 2,025 k-points, 75-point q-mesh, 75,000-point fine k- and q-mesh): 48 min on 16 vCPUs (Intel Xeon).", "Together these used 13 vCPU-hours."]}}